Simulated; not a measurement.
{"formula": "C7H11N3O2S", "space_group": "P-1", "property": "spin–orbit splittings at the band edges", "method": {"name": "r²SCAN with spin–orbit coupling", "program": "dft", "known_error": "In our tests on 11 semiconductors with no atom heavier than tellurium, r²SCAN's split-off energies were typically 5% under the measured ones (in Carrier and Wei, arXiv:cond-mat/0403409), while its gaps are usually too narrow, and its spin splittings have had only one test against measurement (Sakano et al., arXiv:1205.3005)."}, "notes": ["The bands, and so the gap, were made self-consistent with spin–orbit coupling, with no atom moved.", "The crystal has an inversion, which with time reversal keeps every level twofold, so no band's spins are split.", "Coordinates of k are in the reciprocal axes of the conventional cell.", "The remaining notes are on the crystal's structure and ground state.", "In a crystal of molecules, the gap in r²SCAN+rVV10 was typically 35 to 45% narrower than by G₀W₀ in our tests."], "values": {"r²SCAN_gap_without_the_coupling_eV": 3.43, "r²SCAN_gap_with_the_coupling_eV": 3.43, "valence_top_at": "near k = (0.29, −0.08, 0.58)", "conduction_bottom_at": "zone-boundary point k = (0.5, 0, 0)", "valence_spin_splitting_meV": 0, "valence_spin_splitting_coefficient_α_eV_Å": 0, "conduction_spin_splitting_meV": 0, "conduction_spin_splitting_coefficient_α_eV_Å": 0}, "structure": {"cell": {"a": 6.929, "b": 7.306, "c": 9.777, "alpha": 81.76, "beta": 73.12, "gamma": 64.35}, "sites": [["C", "2i", 0.0505, 0.2396, 0.3837], ["C", "2i", 0.1192, 0.2238, 0.2317], ["C", "2i", 0.1529, 0.2066, 0.9502], ["C", "2i", 0.1587, 0.7407, 0.5235], ["C", "2i", 0.2373, 0.2291, 0.4209], ["C", "2i", 0.3555, 0.6852, 0.1383], ["C", "2i", 0.3807, 0.6993, 0.2834], ["H", "2i", 0.0828, 0.1735, 0.8757], ["H", "2i", 0.1354, 0.285, 0.6305], ["H", "2i", 0.1718, 0.3487, 0.9201], ["H", "2i", 0.2269, 0.8263, 0.1113], ["H", "2i", 0.3122, 0.0817, 0.9526], ["H", "2i", 0.3133, 0.5585, 0.135], ["H", "2i", 0.4075, 0.2538, 0.5473], ["H", "2i", 0.4097, 0.8329, 0.2903], ["H", "2i", 0.4513, 0.8039, 0.7131], ["H", "2i", 0.5089, 0.6631, 0.0572], ["H", "2i", 0.5134, 0.5633, 0.3125], ["O", "2i", 0.1735, 0.7199, 0.3859], ["O", "2i", 0.3122, 0.7414, 0.5625], ["N", "2i", 0.2716, 0.2323, 0.5489], ["N", "2i", 0.3254, 0.2042, 0.1794], ["N", "2i", 0.3945, 0.2066, 0.2976], ["S", "2i", 0.0427, 0.7708, 0.8773]], "relaxed_in": "r²SCAN+rVV10", "starting_structure": "a measured one from the Crystallography Open Database"}, "ground_state": {"method": "r²SCAN+rVV10", "program": "dft", "energy_above_hull_meV_per_atom": 194, "magnetic_order": "none"}, "notes_on_the_results": {"notes": ["Without the coupling, neither edge is a threefold level that lies clear of the other bands, so no split-off energy is given.", "The remaining notes are on the crystal's structure and ground state.", "Its volume ends 8% smaller than in the measured structure from which it began. The calculation leaves out thermal and zero-point expansion."]}, "run_times": {"this_property": ["r²SCAN single point, 2 runs (48 atoms): 6 s (24 k-points) and 18 s (120 k-points) on 16 vCPUs (AMD EPYC).", "r²SCAN single point with band energies, 3 runs (48 atoms, 24 k-points): from 12 s (bands at 45 k-points) to 18 s (bands at 114 k-points) on 16 vCPUs, summing to 43 s.", "r²SCAN+SOC single point with band energies (48 atoms, 24 k-points, with a search for the band edges over many further k-points): 16 s on 16 vCPUs (AMD EPYC).", "Together these used 22 vCPU-minutes."]}}